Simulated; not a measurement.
{"formula": "Rb2PdBi2", "space_group": "Cmcm", "property": "effective masses", "method": {"name": "r²SCAN+rVV10 without spin–orbit coupling or phonons, as the bare bands' conductivity masses, averaged over each edge's carriers at 300 K", "program": "The DFT code and BoltzTraP2 26.3.1", "known_error": "Without spin–orbit coupling, masses in compounds of Tl, Pb, Bi, Po or At can be far off, and in our tests on two lead chalcogenides were about four times the measured ones or more."}, "notes": ["A carrier's mass is the harmonic mean over directions.", "The distance to the next band is the least at one k-point, among the states within 0.1 eV of the edge.", "Spin–orbit coupling on its heavy atoms can change the masses markedly.", "Coordinates of k are in the reciprocal axes of the conventional cell.", "The remaining notes are on the crystal's structure and ground state.", "With spin–orbit coupling a gap in r²SCAN+rVV10 is usually too narrow, so it needn't be nearer the real one than the gap without."], "caution": "Some of these results are doubtful; see the notes after them.", "values": {"electron_mass_mₑ": 0.18, "electron_masses_by_direction_mₑ": {"along a": 0.068, "along c": 0.68, "along b": 3.8}, "electron_density_of_states_mass_mₑ": 0.79, "effective_density_of_conduction_states_at_300_K_per_cm3": 1.8e+19, "conduction_bottom_at": "near k = (0.47, 0.08, 0.02)", "distance_to_the_next_conduction_band_eV": 0.23, "hole_mass_mₑ": 1.3, "hole_masses_by_direction_mₑ": {"along c": 0.79, "along a": 1.5, "along b": 2.2}, "hole_density_of_states_mass_mₑ": 3.0, "effective_density_of_valence_states_at_300_K_per_cm3": 1.3e+20, "valence_top_at": "near k = (0, 1, 0.48)", "distance_to_the_next_valence_band_eV": 0.0}, "structure": {"cell": {"a": 7.284, "b": 14.94, "c": 6.667}, "sites": [["Rb", "4c", 0, 0.192, 0.25], ["Rb", "4c", 0, 0.6033, 0.25], ["Pd", "4a", 0, 0, 0], ["Bi", "8g", 0.2041, 0.8931, 0.25]], "relaxed_in": "r²SCAN+rVV10", "starting_structure": "a calculated one, made by putting other elements into a structure from the Materials Project or the Crystallography Open Database and relaxing it with the learned potential PET-OMat"}, "ground_state": {"method": "r²SCAN+rVV10", "program": "dft", "energy_above_hull_meV_per_atom": 0, "magnetic_order": "none"}, "notes_on_the_results": {"notes": ["With spin–orbit coupling the valence top is at Γ, so the holes' masses may differ from these.", "The remaining notes are on the crystal's structure and ground state.", "Spin–orbit coupling narrows the gap in r²SCAN+rVV10 little, if at all. In our tests on such compounds of Pb, Bi or Po, that gap was typically 20 to 30% narrower than HSE06's, which may itself be too wide."]}, "run_times": {"this_property": ["r²SCAN+rVV10 single point with band energies, 6 runs (10 atoms, 90 k-points): from 6 s (bands at 36 k-points) to 23 s (bands at 320 k-points) on 16 vCPUs, summing to 81 s.", "r²SCAN+rVV10 single point with band energies (10 atoms, 90 k-points, bands at 2 k-points): 8 s on 4 vCPUs (AMD EPYC).", "BoltzTraP2, band interpolation and Boltzmann transport (10 atoms, 6 bands, 718 irreducible k-points): 14 s on 4 vCPUs (Intel Xeon).", "Together these used 23 vCPU-minutes."]}}